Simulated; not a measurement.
{"formula": "Ca(OH)Cl", "space_group": "P6_3mc", "property": "spin–orbit splittings at the band edges", "method": {"name": "r²SCAN with spin–orbit coupling", "program": "dft", "known_error": "In our tests on 11 semiconductors with no atom heavier than tellurium, r²SCAN's split-off energies were typically 5% under the measured ones (in Carrier and Wei, arXiv:cond-mat/0403409), while its gaps are usually too narrow, and its spin splittings have had only one test against measurement (Sakano et al., arXiv:1205.3005)."}, "notes": ["The bands, and so the gap, were made self-consistent with spin–orbit coupling, with no atom moved.", "The remaining notes are on the crystal's structure and ground state.", "The gap in r²SCAN is typically 20 to 30% too narrow, by our tests."], "values": {"r²SCAN_gap_without_the_coupling_eV": 6.12, "r²SCAN_gap_with_the_coupling_eV": 6.09, "valence_top_at": "Γ", "conduction_bottom_at": "Γ", "valence_spin_splitting_meV": 0, "valence_spin_splitting_coefficient_α_eV_Å": "under 0.05", "conduction_spin_splitting_meV": 0, "conduction_spin_splitting_coefficient_α_eV_Å": "under 0.05"}, "structure": {"cell": {"a": 3.866, "c": 9.81}, "sites": [["Ca", "2b", "1/3", "2/3", 0], ["O", "2a", 0, 0, 0.0667], ["H", "2a", 0, 0, 0.1652], ["Cl", "2b", "1/3", "2/3", 0.3164]], "relaxed_in": "r²SCAN", "starting_structure": "a calculated one from the Materials Project"}, "ground_state": {"method": "r²SCAN", "program": "dft", "energy_above_hull_meV_per_atom": 0, "magnetic_order": "none"}, "notes_on_the_results": {"notes": ["Without the coupling, neither edge is a threefold level that lies clear of the other bands, so no split-off energy is given.", "Spins at the valence edge: the band's two branches lie within 1 meV of each other. Near Γ they have no splitting that is linear in k, or one with a coefficient under 0.05 eV Å.", "Spins at the conduction edge: the band's two branches lie within 1 meV of each other. Near Γ they have no splitting that is linear in k, or one with a coefficient under 0.05 eV Å."]}, "run_times": {"this_property": ["r²SCAN+SOC single point with band energies (8 atoms, 108 k-points, with a search for the band edges over many further k-points): 9 s on 16 vCPUs (AMD EPYC)."]}}